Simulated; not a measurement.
{"formula": "Y3Ir2Si2", "space_group": "Pbcm", "property": "relaxed structure and formation energy", "method": {"name": "r²SCAN", "program": "dft", "known_error": "On alloys and other crystals with few anions or none in our tests, it missed measured formation enthalpies by 0.05 eV per atom and volumes by 1.5% on average. Its competing phases and elements may have used any of our builds. Put on one zero, their energies agreed within 0.13 meV per atom in nine of ten, but about one magnetic run in fifty ended in another state."}, "notes": ["A learned potential took the relaxation's first steps, and DFT finished it. No distortion of lower symmetry was looked for, except any that an order of spins or orbitals brings, so the crystal may be unstable against one.", "The values with spin–orbit coupling rest on a further run, with no atom moved and the spins started along c. All the others leave it out.", "The hull is built from a list of measured and predicted phases of these elements, in the same method. Most of those were relaxed by a learned potential and then loosely by DFT, which in a few left the potential's cell as it was.", "In our tests the cohesive energies of 22 transition metals missed by 0.4 eV per atom on average, and a compound carries its elements' errors in proportion.", "The states at the Fermi level are averaged over about 0.1 eV.", "A label such as Y1 counts that element's sites, in the structure's order.", "The formation energy is relative to hcp Y (ferromagnetic in r²SCAN, unlike the real metal; the moments lower that metal by about 40 meV per Y atom), fcc Ir and diamond Si."], "caution": "Some of these results are doubtful; see the notes after them.", "values": {"formation_energy_eV_per_atom": -1.058, "energy_above_hull_meV_per_atom": 16, "cohesive_energy_eV_per_atom": 6.19, "band_gap_eV": 0.0, "states_at_fermi_level_per_eV_per_atom": 0.47, "unenhanced_sommerfeld_coefficient_mJ_per_K2_per_mol_of_atoms": 1.11, "density_g_per_cm3": 8.18, "volume_Å3_per_atom": 20.51, "magnetic_order": "ferromagnetic", "kind_of_order_is_decided_in_this_method": false, "net_moment_μB_per_formula_unit": 0.53, "formation_energy_with_spin_orbit_eV_per_atom": -1.051, "band_gap_with_spin_orbit_eV": 0.0, "states_at_fermi_level_with_spin_orbit_per_eV_per_atom": 0.49, "dimensions_of_bonding": 3, "is_polar": false, "nearest_neighbours_Å": {"Ir–Si": 2.43, "Y–Ir": 2.87, "Y–Si": 2.93}, "neighbours": {"Y1": "5 Si at 2.93 to 3.26 Å, 4 Ir (2 at 2.99 and 2 at 3.13 Å) and 6 Y (2 at 3.51, 2 at 3.63 and 2 at 3.67 Å)", "Y2": "4 Ir at 2.87 to 3.12 Å, 5 Si (3 at 2.95 to 3.09 and 2 at 3.48 to 3.60 Å) and 6 Y at 3.50 to 3.78 Å", "Ir": "3 Si (1 at 2.43, 1 at 2.48 and 1 at 2.49 Å), 6 Y at 2.87 to 3.13 Å and 1 Ir at 2.89 Å", "Si1": "4 Ir (2 at 2.43 and 2 at 2.49 Å) and 8 Y at 3.09 to 3.60 Å", "Si2": "2 Ir at 2.48 Å (116° apart) and 7 Y at 2.93 to 3.21 Å"}, "shortest_distances_of_other_pairs_Å": {"Si–Si": 3.99}, "lowest_mixture_of_other_formulas": [{"formula": "Y4Ir4Si3", "space_group": "C2/c", "share_of_atoms": 0.752, "formation_energy_eV_per_atom": -1.129, "structure_is_by_analogy": true}, {"formula": "Y5Si3", "space_group": "P6_3/mcm", "share_of_atoms": 0.215, "formation_energy_eV_per_atom": -0.784, "structure_is_from": "the Materials Project"}, {"formula": "Y5Ir3", "space_group": "P4/ncc", "share_of_atoms": 0.033, "formation_energy_eV_per_atom": -0.832, "structure_is_from": "the Materials Project"}], "energy_above_that_mixture_meV_per_atom": -13}, "structure": {"cell": {"a": 5.694, "b": 7.75, "c": 13.014}, "sites": [["Y", "4d", 0.1176, 0.2483, 0.25], ["Y", "8e", 0.3644, 0.6085, 0.605], ["Ir", "8e", 0.1505, 0.5221, 0.0884], ["Si", "4c", 0.0837, 0.25, 0], ["Si", "4d", 0.3564, 0.5996, 0.25]], "relaxed_in": "r²SCAN", "before_relaxation": {"source": "a calculated one from the Alexandria database", "space_group": "Pbcm", "cell": {"a": 5.682, "b": 7.783, "c": 13.088}, "sites": [["Y", "4d", 0.1202, 0.2467, 0.25], ["Y", "8e", 0.3657, 0.6102, 0.6047], ["Ir", "8e", 0.1478, 0.5234, 0.0893], ["Si", "4c", 0.0899, 0.25, 0], ["Si", "4d", 0.3582, 0.5988, 0.25]]}}, "notes_on_the_results": {"notes": ["The crystal lies 16 meV per atom above another structure of this formula, one built by analogy with a form of Sm₃Ir₂Si₂, in space group Cmcm. That structure has a formation energy of −1.074 eV per atom and 20.0 Å³ per atom, and is listed with 14 atoms in its primitive cell. On its own mesh of k-points, that structure's gap is zero in r²SCAN.", "The relaxed crystal is itself among the listed phases, one built by analogy with a form of Y₃Rh₂Si₂.", "The magnetic order is undecided, since a rougher run with opposed spins, which are slight within the atomic spheres, ended near or below parallel spins and wasn't followed up. DFT often gives a metal weak moments that the real one lacks, so this one's may not be real."]}, "run_times": {"relaxation_and_ground_state": ["The learned potential PET-MAD, first guess at the structure, which DFT may not use (28 atoms): 13 s on 4 vCPUs (AMD EPYC).", "r²SCAN single point (28 atoms, 16 k-points, spin-polarised): 46 s on 4 vCPUs (Intel Xeon).", "r²SCAN single point, 15 runs: from 15 s (28 atoms, 60 k-points, light settings) to 2.0 min (28 atoms, 60 k-points, spin-polarised, light settings) on 16 vCPUs (Intel Xeon), summing to 12 min.", "r²SCAN relaxation, 2 runs (28 atoms, 105 k-points, 7 steps): 31 s and 2.0 min (spin-polarised) on 16 vCPUs (Intel Xeon).", "r²SCAN single point with band energies (28 atoms, 150 k-points, bands at 102 k-points, spin-polarised): 3.3 min on 16 vCPUs (Intel Xeon).", "r²SCAN single point with density of states (28 atoms, 40 k-points, 320-point k-mesh for the density of states, spin-polarised): 65 s on 16 vCPUs (Intel Xeon).", "r²SCAN+SOC single point with density of states (28 atoms, 40 k-points, 320-point k-mesh for the density of states): 4.3 min on 16 vCPUs (Intel Xeon).", "Together these used 6.2 vCPU-hours."]}}